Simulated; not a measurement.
{"formula": "C", "space_group": "Fd-3m", "property": "a dopant's or impurity's charge states, levels and formation energy", "of": {"defect": "interstitial K"}, "series": ["Guests between the atoms in C (Fd-3m)", "K between the atoms in different crystals"], "results": {"r²SCAN": {"method": {"name": "r²SCAN supercell at one k-point, searched from several starting structures in PBEsol, corrected for its size, and set against HSE06's band edges, with the energies of the states that are stable or nearly so from a larger supercell of 280 atoms", "program": "VASP 6.6.1 for the supercells and the alignment of the band edges, and our DFT code for the host's permittivities, gap in HSE06 and competing phases, with our own scripts for the search, the relaxations and the size correction", "known_error": "As it's run here, against 10 measured levels of interstitials (all in Si or Ge), this method was 0.08 eV off on average, or 7% of the gap (18% at worst), where guessing mid-gap is 27% off. Any that it didn't find in the gap (2) count as at its edge. That passed our mark. The tests of the method as it's run here weren't blind: the calculation, and our rules for which values count, were refined after results on those cases had been seen, though nothing was fitted to them. Formation energies were checked only for 8 interstitial 3d metals in Si, and were 0.43 eV (16%) from measured ones on average, and mostly too low.", "formation_energies": "They are VASP's, all raised by 0.06 eV, which is our DFT code's difference from it on single points at a charge of +1, each with its own elements. That is because VASP's PAW files here are lighter."}, "values": {"host_band_gap_in_HSE06_eV": 5.3, "stable_charges": [1, 0], "further_charges_may_be_stable": true, "transition_levels": [{"charges": "+1/0", "above_valence_band_eV": 2.77, "below_conduction_band_eV": 2.53}], "formation_energy_with_fermi_level_at_valence_band_top_eV": {"+1": 25.81, "0": 28.58}, "formation_energy_with_fermi_level_in_mid_gap_eV": 28.46, "growth_for_these_energies": {"favours_the_defect": "most", "chemical_potentials_from_elements_at_0_K_eV": {"K": -0.47}, "in_equilibrium_with": ["solid KC₈ from the Materials Project"]}, "unpaired_electrons": {"+1": 2, "0": 1}}, "bader_charges": {"method": "Bader's partition of r²SCAN's density in our DFT code, on VASP's structures and spins, in units of e. They are usually much smaller than formal charges.", "by_the_cell's_charge": {"+1": {"guest": 0.54, "nearest_neighbours": [{"element": "C", "count": 7, "mean_charge": -0.07, "in_the_perfect_crystal": 0.0}]}, "0": {"guest": 0.49, "nearest_neighbours": [{"element": "C", "count": 9, "mean_charge": -0.08, "in_the_perfect_crystal": 0.0}]}, "−1": {"guest": 0.48, "nearest_neighbours": [{"element": "C", "count": 8, "mean_charge": -0.09, "in_the_perfect_crystal": 0.0}]}, "−2": {"guest": 0.48, "nearest_neighbours": [{"element": "C", "count": 8, "mean_charge": -0.1, "in_the_perfect_crystal": 0.0}]}}}, "second_code": {"method": "Our DFT code repeated the stable states in r²SCAN as single points on VASP's structures and spins, with its own PAW files and its own energies of the elements. It then searched each for a lower electronic state, with the spin free and the atoms held. The structures, the band edges, any change in a larger supercell and any hydrogen-like estimate are taken from the first calculation, so those aren't checked.", "levels_above_valence_band": {"(+1/0)": {"VASP_eV": 2.77, "dft_eV": 2.77, "difference_as_percent_of_the_gap": -0.1}}, "formation_energy_from_the_elements_in_mid_gap": {"VASP_eV": 27.93, "dft_eV": 27.99, "difference_as_percent": 0.2}, "search_by_charge": {"+1": "It found no state more than 0.05 eV lower.", "0": "It found no state more than 0.05 eV lower.", "−1": "It found no state more than 0.05 eV lower.", "−2": "It found no state more than 0.05 eV lower."}}}, "HSE06": {"method": {"name": "HSE06 supercell at one k-point, with the atoms relaxed from where r²SCAN left them after a search in PBEsol, and corrected for its size, with r²SCAN's changes of energy in a larger supercell of 280 atoms", "program": "Our DFT code, after the semilocal runs in VASP 6.6.1, with our own scripts for the search, the relaxations and the size correction", "known_error": "As it's run here, against 9 measured levels of interstitials (all in Si or Ge), this method was 0.13 eV off on average, or 12% of the gap (28% at worst), where guessing mid-gap is 26% off. Any that it didn't find in the gap (2) count as at its edge. That missed our pass mark, since it lacked over a fifth of the levels. It gave no value for 1 more. The tests of the method as it's run here weren't blind: the calculation, and our rules for which values count, were refined after results on those cases had been seen, though nothing was fitted to them."}, "values": {"host_band_gap_eV": 5.3, "stable_charges": [1, 0], "further_charges_may_be_stable": true, "transition_levels": [{"charges": "+1/0", "above_valence_band_eV": 2.7, "below_conduction_band_eV": 2.6}], "capture_of_a_carrier": {"charge_before": 0, "captures": "hole", "zero_phonon_line_eV": 2.7, "relaxation_energy_eV": 0.17, "mean_phonon_energy_meV": 91, "huang_rhys_factor": 1.9, "classical_barrier_to_nonradiative_capture_eV": 9.23, "emission_peak_if_radiative_eV": 2.53, "emission_width_at_300_K_eV": 0.3}}}, "DD-RSH-CAM": {"method": {"name": "DD-RSH-CAM supercell at one k-point, with the atoms relaxed from where r²SCAN left them after a search in PBEsol, and corrected for its size, with r²SCAN's changes of energy in a larger supercell of 280 atoms", "program": "Our DFT code, after the semilocal runs in VASP 6.6.1, with our own scripts for the search, the relaxations and the size correction", "known_error": "As it's run here, against 9 measured levels of interstitials (all in Si or Ge), this method was 0.23 eV off on average, or 20% of the gap (54% at worst), and mostly too high, where guessing mid-gap is 26% off. Any that it didn't find in the gap (2) count as at its edge. That missed our pass mark, since it lacked over a fifth of the levels. It gave no value for 1 more. The tests of the method as it's run here weren't blind: the calculation, and our rules for which values count, were refined after results on those cases had been seen, though nothing was fitted to them."}, "values": {"host_band_gap_eV": 5.56, "stable_charges": [1, 0], "further_charges_may_be_stable": true, "transition_levels": [{"charges": "+1/0", "above_valence_band_eV": 2.89, "below_conduction_band_eV": 2.66}], "capture_of_a_carrier": {"charge_before": 0, "captures": "hole", "zero_phonon_line_eV": 2.89, "relaxation_energy_eV": 0.17, "mean_phonon_energy_meV": 93, "huang_rhys_factor": 1.9, "classical_barrier_to_nonradiative_capture_eV": 10.72, "emission_peak_if_radiative_eV": 2.72, "emission_width_at_300_K_eV": 0.31}}}}, "formation_energy_from_the_elements_in_mid_gap": {"about": "The guest comes from its element at 0 K, and any atom that it replaces returns to its own, so no compound limits their chemical potentials. The Fermi level is in the middle of HSE06's gap, and each method has its own lowest charge there. The elements have r²SCAN's structures and magnetic orders in each method, but for weak moments and moves worth under 0.05 eV, and any change that r²SCAN found in a larger supercell is added in each. Unless it's noted otherwise, the r²SCAN and rev-vdW-DF2 values are VASP's, shifted by our DFT code's difference from it on single points in r²SCAN. The HSE06 value comes from the same code and supercells as its levels, with no dispersion forces. The rev-vdW-DF2 value comes from single points in VASP on r²SCAN's structures and spins, at each charge within 0.5 eV of the lowest in r²SCAN. HSE06's and rev-vdW-DF2's formation energies haven't been checked against measurements. The charge in mid-gap is +1 in r²SCAN, +1 in HSE06, 0 in rev-vdW-DF2.", "r²SCAN": {"program": "VASP, shifted towards our DFT code", "charge": 1, "energy_eV": 27.99}, "HSE06": {"program": "our DFT code", "charge": 1, "energy_eV": 28.07, "by_charge_with_fermi_level_at_valence_band_top_eV": {"+1": 25.42, "0": 28.12}}, "rev-vdW-DF2": {"program": "VASP, shifted towards our DFT code", "charge": 0, "energy_eV": 27.17}, "agreement": {"on_the_sign": "they agree", "spread_eV": 0.9, "spread_as_percent_of_the_mean_size": 3}}, "explaining_quantities": {"about": "These are for the first supercell, and the charges that came out stable, except those whose energy is only an estimate. Each functional relaxes from the last one's structure, and stops once it's predicted to gain under 8 meV more (16 in r²SCAN, after its first step), so distances may be a few hundredths of an Å off its own minimum, or still the last one's. One k-point can split bonds that should be equal, by as much as 6% for a soft centre in a narrow gap, and so a splitting of that size doesn't show a real distortion. A guest's move off its site may be false too. Orbitals are Kohn–Sham ones at the supercell's one k-point, which misses the band edges, and count from that functional's own valence-band top with no correction for the cell's charge, so they aren't transition levels. The nearest atoms needn't all be bonded.", "host_band_edges_on_r²SCAN's_structure_with_the_mean_potentials_aligned": {"r²SCAN": {"valence_band_top_eV": 0.0, "conduction_band_bottom_eV": 4.33}, "HSE06": {"valence_band_top_eV": -0.6, "conduction_band_bottom_eV": 4.7}}, "host_static_permittivity_in_r²SCAN_principal_values": [5.8, 5.8, 5.8], "r²SCAN": {"moments_and_shares": "within VASP's atomic spheres", "by_charge": {"+1": {"nearest_atoms_Å": {"C": [1.81, 1.87, 2.07, 2.14, 2.14, 2.15, 2.15, 2.22, 2.22]}, "largest_move_of_a_host_atom_Å": 1.03, "the_cell's_moment_μB": 2, "moment_on_the_guest_μB": 0.51, "highest_filled_orbital": {"eV": 1.22, "percent_on_the_guest": 29}, "lowest_empty_orbital": {"eV": 2.65, "percent_on_the_guest": 31}}, "0": {"nearest_atoms_Å": {"C": [1.81, 1.88, 2.03, 2.1, 2.1, 2.15, 2.16, 2.17, 2.18]}, "largest_move_of_a_host_atom_Å": 0.99, "the_cell's_moment_μB": 1, "moment_on_the_guest_μB": 0.28, "highest_filled_orbital": {"eV": 2.29, "percent_on_the_guest": 29}, "lowest_empty_orbital": {"eV": 3.63, "percent_on_the_guest": 32}}, "-1": {"is_settled": false, "nearest_atoms_Å": {"C": [1.85, 1.91, 1.96, 2.07, 2.11, 2.13, 2.13, 2.23, 2.3]}, "largest_move_of_a_host_atom_Å": 1.14, "the_cell's_moment_μB": 2, "moment_on_the_guest_μB": 0.29, "highest_filled_orbital": {"eV": 2.66, "percent_on_the_guest": 11}, "lowest_empty_orbital": {"eV": 3.31, "percent_on_the_guest": 16}}, "-2": {"is_settled": false, "nearest_atoms_Å": {"C": [1.87, 1.95, 1.97, 2.03, 2.09, 2.12, 2.16, 2.19, 2.31]}, "largest_move_of_a_host_atom_Å": 1.24, "the_cell's_moment_μB": 1, "moment_on_the_guest_μB": 0.2, "highest_filled_orbital": {"eV": 2.96, "percent_on_the_guest": 13}, "lowest_empty_orbital": {"eV": 4.08, "percent_on_the_guest": 24}}}}, "HSE06": {"moments_and_shares": "Hirshfeld's and Voronoi's, in our DFT code", "by_charge": {"+1": {"nearest_atoms_Å": {"C": [1.82, 1.88, 2.07, 2.14, 2.14, 2.15, 2.15, 2.21, 2.21]}, "largest_move_of_a_host_atom_Å": 1.03, "the_cell's_moment_μB": 2, "moment_on_the_guest_μB": 0.24, "highest_filled_orbital": {"eV": 1.37, "percent_on_the_guest": 10}, "lowest_empty_orbital": {"eV": 3.38, "percent_on_the_guest": 10}}, "0": {"nearest_atoms_Å": {"C": [1.82, 1.89, 2.03, 2.09, 2.09, 2.15, 2.16, 2.16, 2.17]}, "largest_move_of_a_host_atom_Å": 0.99, "the_cell's_moment_μB": 1, "moment_on_the_guest_μB": 0.12, "highest_filled_orbital": {"eV": 2.5, "percent_on_the_guest": 11}, "lowest_empty_orbital": {"eV": 4.34, "percent_on_the_guest": 10}}, "-1": {"is_settled": false, "nearest_atoms_Å": {"C": [1.85, 1.92, 1.97, 2.06, 2.1, 2.13, 2.14, 2.23, 2.3]}, "largest_move_of_a_host_atom_Å": 1.14, "the_cell's_moment_μB": 2, "moment_on_the_guest_μB": 0.19, "highest_filled_orbital": {"eV": 2.88, "percent_on_the_guest": 5}, "lowest_empty_orbital": {"eV": 4.06, "percent_on_the_guest": 6}}, "-2": {"is_settled": false, "nearest_atoms_Å": {"C": [1.88, 1.96, 1.98, 2.03, 2.09, 2.12, 2.16, 2.18, 2.31, 2.35]}, "largest_move_of_a_host_atom_Å": 1.24, "the_cell's_moment_μB": 1, "moment_on_the_guest_μB": 0.12, "highest_filled_orbital": {"eV": 3.14, "percent_on_the_guest": 6}, "lowest_empty_orbital": {"eV": 4.78, "percent_on_the_guest": 9}}}}, "DD-RSH-CAM": {"moments_and_shares": "Hirshfeld's and Voronoi's, in our DFT code", "by_charge": {"+1": {"nearest_atoms_Å": {"C": [1.82, 1.88, 2.07, 2.14, 2.14, 2.15, 2.15, 2.21, 2.21]}, "largest_move_of_a_host_atom_Å": 1.03, "the_cell's_moment_μB": 2, "moment_on_the_guest_μB": 0.24, "highest_filled_orbital": {"eV": 1.32, "percent_on_the_guest": 10}, "lowest_empty_orbital": {"eV": 3.78, "percent_on_the_guest": 10}}, "0": {"nearest_atoms_Å": {"C": [1.82, 1.89, 2.03, 2.09, 2.09, 2.15, 2.16, 2.16, 2.17]}, "largest_move_of_a_host_atom_Å": 1.0, "the_cell's_moment_μB": 1, "moment_on_the_guest_μB": 0.12, "highest_filled_orbital": {"eV": 2.47, "percent_on_the_guest": 10}, "lowest_empty_orbital": {"eV": 4.73, "percent_on_the_guest": 9}}, "-1": {"is_settled": false, "nearest_atoms_Å": {"C": [1.85, 1.92, 1.97, 2.06, 2.1, 2.13, 2.14, 2.23, 2.3]}, "largest_move_of_a_host_atom_Å": 1.14, "the_cell's_moment_μB": 2, "moment_on_the_guest_μB": 0.19, "highest_filled_orbital": {"eV": 2.85, "percent_on_the_guest": 5}, "lowest_empty_orbital": {"eV": 4.42, "percent_on_the_guest": 6}}, "-2": {"is_settled": false, "nearest_atoms_Å": {"C": [1.88, 1.96, 1.98, 2.03, 2.09, 2.12, 2.16, 2.18, 2.31, 2.34]}, "largest_move_of_a_host_atom_Å": 1.24, "the_cell's_moment_μB": 1, "moment_on_the_guest_μB": 0.12, "highest_filled_orbital": {"eV": 3.1, "percent_on_the_guest": 6}, "lowest_empty_orbital": {"eV": 5.16, "percent_on_the_guest": 9}}}}}, "structure": {"host": {"relaxed_in": "r²SCAN", "relaxed_by": "our DFT code", "origin_choice": 2, "cell": {"a": 3.56}, "sites": [["C", "8a", 0.125, 0.125, 0.125]], "starting_structure": "a measured one from the Crystallography Open Database"}, "defect_in_r²SCAN": {"supercell_vectors_Å": [[7.119, -7.119, 0.0], [7.119, 0.0, 7.119], [0.0, -7.119, 7.119]], "the_16_nearest_atoms_from_the_guest_by_charge_Å": {"+1": [["C", 0.37, 0.37, -1.73], ["C", -1.31, -1.31, 0.29], ["C", 1.46, 1.46, 0.15], ["C", 0.08, 1.92, 0.95], ["C", 1.92, 0.08, 0.96], ["C", -1.92, -0.1, 0.97], ["C", -0.1, -1.92, 0.97], ["C", -0.91, 0.87, 1.83], ["C", 0.87, -0.91, 1.83], ["C", 1.37, 1.37, -1.29], ["C", -0.93, 0.92, -1.96], ["C", 0.92, -0.93, -1.96], ["C", -1.77, 1.72, -0.88], ["C", 1.72, -1.77, -0.88], ["C", -0.02, -0.03, 2.71], ["C", 2.65, -0.88, 0.01]], "0": [["C", 0.31, 0.3, -1.76], ["C", -1.32, -1.33, 0.17], ["C", 1.43, 1.43, 0.1], ["C", 0.06, 1.89, 0.9], ["C", 1.89, 0.05, 0.9], ["C", -1.95, -0.17, 0.89], ["C", -0.16, -1.96, 0.89], ["C", -0.96, 0.81, 1.77], ["C", 0.82, -0.97, 1.77], ["C", 1.32, 1.31, -1.34], ["C", -0.98, 0.86, -2.0], ["C", 0.87, -0.99, -2.0], ["C", -1.81, 1.67, -0.93], ["C", 1.68, -1.82, -0.93], ["C", -0.07, -0.08, 2.65], ["C", -0.92, 2.6, -0.04]], "-1, not settled": [["C", 0.38, 0.03, -1.81], ["C", -1.17, -1.51, -0.03], ["C", 0.34, 1.85, 0.55], ["C", -1.04, 0.46, 1.73], ["C", -1.91, -0.44, 0.79], ["C", 1.51, 1.49, -0.19], ["C", 1.94, -0.38, 0.81], ["C", 0.9, -1.24, 1.62], ["C", -0.06, -2.19, 0.72], ["C", 1.4, 1.09, -1.52], ["C", -0.9, 0.6, -2.14], ["C", -1.73, 1.41, -1.08], ["C", -0.03, -0.34, 2.5], ["C", -0.83, 2.38, -0.21], ["C", 0.94, -1.24, -2.1], ["C", -2.66, 0.51, -0.19]], "-2, not settled": [["C", 0.32, -0.02, -1.84], ["C", -1.2, -1.53, -0.16], ["C", 0.35, 1.9, 0.4], ["C", -1.11, 0.4, 1.65], ["C", 1.89, -0.48, 0.74], ["C", -1.95, -0.48, 0.68], ["C", 1.46, 1.56, -0.32], ["C", 0.85, -1.31, 1.53], ["C", -0.12, -2.22, 0.61], ["C", 1.34, 1.05, -1.6], ["C", -0.1, -0.39, 2.42], ["C", -0.94, 0.54, -2.21], ["C", -0.89, 2.34, -0.31], ["C", -1.79, 1.37, -1.16], ["C", 0.88, -1.28, -2.18], ["C", -2.72, 0.47, -0.27]]}}}, "notes": {"on all the methods": ["Charges from +1 to −3 were calculated, in a supercell of 128 atoms whose images lie 10.1 Å apart. There, at one mean-value k-point, away from Γ, VASP relaxed 124 defect structures with PBEsol, and then, with r²SCAN, the best at each charge that the defect held. A relaxation stops, often at its first step in the second functional, once it is predicted to gain under 4 meV more in the first or 8 meV in the second (16 after its first step), and that gain is counted. One that runs out of steps may have up to 50 meV left. The size correction (after Kumagai and Oba) uses a static permittivity of 5.8. Of the structures in PBEsol, 96 began from random places, at charges of +1, 0, −1, −2 and −3. An earlier best structure at each such charge was also relaxed further in PBEsol, towards a tolerance of 0.2 meV. Where PBEsol left other forms near the best there, the lowest few were relaxed in r²SCAN too. That stage, with its finds carried to nearby charges, lowered the first supercell's own state by 1.00 eV at +1, 1.42 eV at 0, 2.07 eV at −1, 3.42 eV at −2 and 2.48 eV at −3.", "At a charge of −1 or −2 the defect has more electrons than its kind usually holds. The extra electrons may be trapped on the host's atoms beside it, and no run shows whether they would be lower if trapped far away.", "Only its likeliest places and some random ones were calculated, so a lower one may have been missed.", "A guest that takes a host atom's site, and leaves that atom between the others, can count as this defect too, but the search often misses such forms. The values aren't compared with those of the two as separate defects, which may cost less.", "At a charge of +1, 0, −1 and −2 the larger supercell changed the energy by far more than is usual, so the two cells may have relaxed to different structures, and the energies and levels there are less sure.", "Only the nearest neighbours are listed, so longer bonds may be left out.", "Every value leaves out spin–orbit coupling, which in r²SCAN hardly changes the host's gap.", "The host was relaxed with its symmetry kept. On a coarser k-mesh that both codes took, VASP's gap with the supercell's PAW files differs from our DFT code's in HSE06 by −0.018 eV (−0.3%), and in DD-RSH-CAM by −0.009 eV (−0.2%).", "DD-RSH-CAM's share of exact exchange comes from the electronic permittivity in r²SCAN, and wasn't made self-consistent. Fitted to the screening in the random-phase approximation on r²SCAN's bands, its inverse range is 1.68 Å⁻¹.", "The search can still miss a lower structure. In 91 settled defects of a random sample, twelve further random starting structures at each charge that they held lowered the least energy at some Fermi level by over 0.1 eV in 11, in r²SCAN's first supercell. The median of those falls was 0.4 eV (17% of the gap), and the largest 1.9 eV. Counting unstable charges too, 27 of 424 states fell by over 0.1 eV. This record's search had one more round than was tested there, and how often that still misses a structure wasn't measured.", "To scale any error here, 0.1 eV is 1.9% of this crystal's gap in HSE06. The tests and other runs of ours that the methods' notes cite mostly used earlier builds of the programs."], "on r²SCAN": ["Aligned by the mean electrostatic potential, HSE06's valence-band top lies 0.60 eV below r²SCAN's, and its conduction-band bottom 0.38 eV above r²SCAN's, whose gap is 4.33 eV with the supercell's settings. Unless it is said below, a deep level stays put while those edges move, so its depth changes by that edge's shift.", "With r²SCAN, VASP also relaxed the states that are stable or nearly so in a larger supercell, of 280 atoms whose images lie 12.8 Å apart, and corrected them likewise. That changed their energies by −0.56 eV at +1, −0.48 eV at 0, −0.73 eV at −1 and −0.79 eV at −2. The results include those changes, while the structures and the relaxation that follows a capture are the first cell's. Any other charge takes the change of the nearest one that was repeated. Counting from the valence-band top, the first cell alone gave (+1/0) at 2.69 eV; (0/−1) at 4.24 eV; (−1/−2) at 4.61 eV. Not all of that is settled. A still larger cell might move (0/−1) and the formation energy by up to as much again, either way.", "At a charge of +1, with two unpaired electrons and 76% of the atoms' spin on one K and two C, it has 7 C at 1.81 to 2.15 Å, and 2 C atoms have moved 0.9 to 1.0 Å away from it. At a charge of 0, with one unpaired electron and 71% of the atoms' spin on one C and one K, it has 9 C at 1.81 to 2.18 Å, and 2 C atoms have moved 0.9 to 1.0 Å away from it. At a charge of −1, with two unpaired electrons and 42% of the atoms' spin on one C and one K, it has 8 C at 1.85 to 2.23 Å, and 2 C atoms have moved 0.9 to 1.1 Å away from it. At a charge of −2, with one unpaired electron and 63% of the atoms' spin on one C and one K, it has 8 C at 1.87 to 2.19 Å, and one C atom has moved 1.2 Å away from it.", "From its element at 0 K, whatever else that would form, it costs 0.47 eV less.", "By the forces that set off that motion, the phonons' mean energy is 99 meV, and so the Huang–Rhys factor is 1.6. That makes the band 0.30 eV wide at half its height in the cold, and 0.30 eV at 300 K. The two states' parabolas cross 10.5 eV up, which is the classical barrier to capture without light. Any error in HSE06's gap passes into these energies. Stiff modes rule the phonons' mean energy, so the Huang–Rhys factor is a lower bound. In our tests of an earlier version of this method in GaN, emission peaks were 0.15 to 0.9 eV too low, or 4 to 26% of its gap.", "A charge more negative than 0 would be unusual for this defect, and isn't counted. Whether a charge more negative than 0 is stable isn't known, since that turns on an energy that this method can't give.", "These numbers aren't settled, and are only for information. With the Fermi level at the valence-band top, the formation energy came out at 32.57 eV at a charge of −1, 37.12 eV at −2 and 43.25 eV at −3. Counted from the valence-band top, the runs put the level (0/−1) at 3.99 eV and the level (−1/−2) at 4.55 eV.", "HSE06 often makes so wide a gap too narrow, by a few tenths of an eV or, in the widest, by over 2 eV, so levels may lie further from one edge or both than is given, and one just inside the true gap may be missed. The edges' error also passes into the formation energies of charged states, and of those with a shallow or localised carrier.", "The chemical potentials rest on energies at 0 K in r²SCAN, by our DFT code, of the elements, the host and any competing phases, each relaxed within its symmetry and searched for lower magnetic states in small cells. Those phases were picked from lists of known and predicted crystals by earlier calculations and learned potentials' estimates, so one may have been missed. Unmeasured cells that seem to be only the host with a little of the guest weren't counted.", "By these energies, which may misrank them, this crystal lies at least 115 meV per atom above another form of its formula. Competing phases that are at least four fifths that formula were raised by as much for that part of their atoms, or that difference would count many times over."], "on HSE06": ["Our DFT code then relaxed the perfect cell and five of the defect's structures in HSE06, on the same lattice. The perfect cell's atoms hardly moved. The valence-band top is the perfect cell's highest level, moved by HSE06's step from its k-point to the true top, and the gap of 5.3 eV is HSE06's by our DFT code.", "The study in r²SCAN has these doubts. A charge more negative than 0 would be unusual for this defect, and isn't counted. Whether a charge more negative than 0 is stable isn't known, since that turns on an energy that this method can't give. The hybrid started only from its structures, so a level beside a charge of −1 isn't settled here either.", "At each structure's end our DFT code searched for a lower electronic state, with the net spin free. The atoms were held in that search, so it can miss a state that is lower only once they have moved. For the states that count it found none more than 0.03 eV lower.", "With r²SCAN, VASP also relaxed the states that are stable or nearly so in a larger supercell, of 280 atoms whose images lie 12.8 Å apart, and corrected them likewise. That changed their energies by −0.56 eV at +1, −0.48 eV at 0, −0.73 eV at −1 and −0.79 eV at −2. HSE06 wasn't run in that cell, and its energies at those charges are given the same changes. A still larger cell might move a level by up to as much again, either way. Any other charge takes the change of the nearest one that was repeated.", "As the Fermi level rises through the gap, the defect's charge seems to go from +1 to 0, then −1, then −2. (+1/0) lies 2.70 eV above the valence-band top and 2.60 eV below the conduction-band bottom. (0/−1) isn't settled, and came out 4.19 eV above the valence-band top and 1.10 eV below the conduction-band bottom. (−1/−2) isn't settled, and came out 4.43 eV above the valence-band top and 0.87 eV below the conduction-band bottom.", "Not all of that study's levels are settled.", "At a charge of +1, with two unpaired electrons and 57% of the atoms' spin on two C and one K, it has 9 C at 1.82 to 2.21 Å, and 2 C atoms have moved 0.9 to 1.0 Å away from it. At a charge of 0, with one unpaired electron and 40% of the atoms' spin on one C, it has 9 C at 1.82 to 2.17 Å, and 2 C atoms have moved 0.9 to 1.0 Å away from it. At a charge of −1, with two unpaired electrons and 40% of the atoms' spin on two C and one K, it has 8 C at 1.85 to 2.23 Å, and 2 C atoms have moved 0.9 to 1.1 Å away from it. At a charge of −2, with one unpaired electron and 39% of the atoms' spin on one C, it has 8 C at 1.88 to 2.18 Å, and one C atom has moved 1.2 Å away from it.", "At a charge of −3 it can rearrange, but the best such structure that was found misses being stable by 0.76 eV where it comes nearest: it has 8 C at 1.90 to 2.24 Å, and one C atom has moved 1.4 Å away from it.", "The defect's own relaxation in HSE06 gained 0.01 eV at +1, 0.02 eV at 0, 0.02 eV at −1, 0.02 eV at −2 and 0.02 eV at −3.", "At a charge of 0 the defect can capture a hole from the valence-band top, which frees 2.70 eV. The atoms then move, by 0.7 amu^½ Å in mass-weighted distance, and give 0.17 eV to phonons, so the emission peaks at 2.53 eV. By the forces that set off that motion, the phonons' mean energy is 91 meV, and so the Huang–Rhys factor is 1.9. That makes the band 0.29 eV wide at half its height in the cold, and 0.30 eV at 300 K. The two states' parabolas cross 9.2 eV up, which is the classical barrier to capture without light. Any error in HSE06's gap passes into these energies. Stiff modes rule the phonons' mean energy, so the Huang–Rhys factor is a lower bound. This hybrid's light, as it's calculated here, wasn't checked against measurement.", "HSE06 often makes so wide a gap too narrow, by a few tenths of an eV or, in the widest, by over 2 eV, so levels may lie further from one edge or both than is given, and one just inside the true gap may be missed."], "on DD-RSH-CAM": ["Our DFT code then relaxed the perfect cell and five of the defect's structures in DD-RSH-CAM, on the same lattice. The perfect cell's atoms hardly moved. The valence-band top is the perfect cell's highest level, moved by DD-RSH-CAM's step from its k-point to the true top, and the gap of 5.6 eV is DD-RSH-CAM's by our DFT code. DD-RSH-CAM's share of exact exchange falls from 100% at short range to 17% at long range, which is the inverse of the crystal's electronic permittivity, and is half way between at 0.3 Å.", "The study in r²SCAN has these doubts. A charge more negative than 0 would be unusual for this defect, and isn't counted. Whether a charge more negative than 0 is stable isn't known, since that turns on an energy that this method can't give. The hybrid started only from its structures, so a level beside a charge of −1 isn't settled here either.", "At each structure's end our DFT code searched for a lower electronic state, with the net spin free. The atoms were held in that search, so it can miss a state that is lower only once they have moved. For the states that count it found none more than 0.03 eV lower.", "With r²SCAN, VASP also relaxed the states that are stable or nearly so in a larger supercell, of 280 atoms whose images lie 12.8 Å apart, and corrected them likewise. That changed their energies by −0.56 eV at +1, −0.48 eV at 0, −0.73 eV at −1 and −0.79 eV at −2. DD-RSH-CAM wasn't run in that cell, and its energies at those charges are given the same changes. A still larger cell might move a level by up to as much again, either way. Any other charge takes the change of the nearest one that was repeated.", "As the Fermi level rises through the gap, the defect's charge seems to go from +1 to 0, then −1, then −2. (+1/0) lies 2.89 eV above the valence-band top and 2.66 eV below the conduction-band bottom. (0/−1) isn't settled, and came out 4.35 eV above the valence-band top and 1.21 eV below the conduction-band bottom. (−1/−2) isn't settled, and came out 4.59 eV above the valence-band top and 0.97 eV below the conduction-band bottom.", "That puts (+1/0) 2.53 eV, (0/−1) 1.31 eV and (−1/−2) 0.75 eV below HSE06's conduction-band bottom. Not all of that study's levels are settled.", "At a charge of +1, with two unpaired electrons and 57% of the atoms' spin on two C and one K, it has 9 C at 1.82 to 2.21 Å, and 2 C atoms have moved 0.9 to 1.0 Å away from it. At a charge of 0, with one unpaired electron and 40% of the atoms' spin on one C, it has 9 C at 1.82 to 2.17 Å, and 2 C atoms have moved 0.9 to 1.0 Å away from it. At a charge of −1, with two unpaired electrons and 40% of the atoms' spin on two C and one K, it has 8 C at 1.85 to 2.23 Å, and 2 C atoms have moved 0.9 to 1.1 Å away from it. At a charge of −2, with one unpaired electron and 39% of the atoms' spin on one C, it has 8 C at 1.88 to 2.18 Å, and one C atom has moved 1.2 Å away from it.", "At a charge of −3 it can rearrange, but the best such structure that was found misses being stable by 0.69 eV where it comes nearest: it has 9 C at 1.91 to 2.32 Å, and one C atom has moved 1.4 Å away from it.", "The defect's own relaxation in DD-RSH-CAM gained 0.01 eV at +1, 0.02 eV at 0, 0.02 eV at −1, 0.02 eV at −2 and 0.02 eV at −3.", "At a charge of 0 the defect can capture a hole from the valence-band top, which frees 2.89 eV. The atoms then move, by 0.7 amu^½ Å in mass-weighted distance, and give 0.17 eV to phonons, so the emission peaks at 2.72 eV. By the forces that set off that motion, the phonons' mean energy is 93 meV, and so the Huang–Rhys factor is 1.9. That makes the band 0.30 eV wide at half its height in the cold, and 0.31 eV at 300 K. The two states' parabolas cross 10.7 eV up, which is the classical barrier to capture without light. Any error in DD-RSH-CAM's gap passes into these energies. Stiff modes rule the phonons' mean energy, so the Huang–Rhys factor is a lower bound. This hybrid's light, as it's calculated here, wasn't checked against measurement."]}, "run_times": ["HSE06 single point, with a search for lower states, in our DFT code (128 atoms): 159 s on 8 vCPUs (AMD EPYC).", "HSE06 relaxation, with a search for lower states, in our DFT code (128 atoms): 114 s on 8 vCPUs (AMD EPYC).", "HSE06 band edges of the host in our DFT code (2 atoms): 4 s on 16 vCPUs (AMD EPYC).", "HSE06 relaxation, with a search for lower states, in our DFT code, 5 runs (129 atoms): 16 to 22 s each on one H200.", "DD-RSH-CAM single point, with a search for lower states, in our DFT code (128 atoms): 202 s on 8 vCPUs (AMD EPYC).", "DD-RSH-CAM relaxation, with a search for lower states, in our DFT code (128 atoms): 118 s on 8 vCPUs (AMD EPYC).", "DD-RSH-CAM band edges of the host in our DFT code (2 atoms): 6 s on 16 vCPUs (AMD EPYC).", "DD-RSH-CAM relaxation, with a search for lower states, in our DFT code, 5 runs (129 atoms): 18 to 31 s each on one H200.", "HSE06 single point, with a search for lower states, in our DFT code (129 atoms): 14 s on one H200.", "DD-RSH-CAM single point, with a search for lower states, in our DFT code (129 atoms): 15 s on one H200.", "HSE06 single point of a reference in our DFT code (1 atoms): 37 s on 8 vCPUs (Intel Xeon).", "r²SCAN single point, with a search for lower states, in our DFT code, 5 runs (128 to 129 atoms): 28 to 123 s each on 8 vCPUs (AMD EPYC, Intel Xeon).", "r²SCAN single point of a reference in our DFT code (1 atoms): 6 s on 8 vCPUs (Intel Xeon)."]}